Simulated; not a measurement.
{"formula": "Pb2MoO5", "space_group": "C2/m", "property": "surface energy and band edges", "of": {"face": "(1 1 -1)", "termination": "Pb, with O at 0.46 Å beneath it as cut"}, "method": {"name": "r²SCAN on a slab, with HSE06 for the band edges that are marked so", "program": "dft", "known_error": "In our tests on ten faces, ionisation energies were on average 0.4 eV off in HSE06 and 0.8 in r²SCAN, and up to 1.1 and 1.7 too low (MgO), and seven faces' affinities 0.3 and 0.4 eV off on average, and up to 0.9 and 1.2; the surface energy is untested."}, "notes": ["The cut breaks 9.8 Pb–O (2.31 to 2.62 Å) bonds per nm², for the two new faces together.", "The slab is bare and stoichiometric. A learned potential (PET-OMat) chose its cut and starting positions, from which r²SCAN relaxed it, with its middle held. A reconstruction may have been missed.", "The remaining notes are on the crystal's structure and ground state.", "In a wide-gap oxide of Ti, V, Nb, Ta, Mo or W, the gap in r²SCAN is typically 0 to 15% below the measured edge of absorption, by our tests."], "caution": "Some of these results are doubtful; see the notes after them.", "structure": {"cell": {"a": 14.26, "b": 5.818, "c": 7.358, "beta": 113.52}, "sites": [["Pb", "4i", 0.0122, 0, 0.2545], ["Pb", "4i", 0.364, 0, 0.8868], ["Mo", "4i", 0.3312, 0, 0.3395], ["O", "4g", 0, 0.247, 0], ["O", "4i", 0.2008, 0, 0.3031], ["O", "4i", 0.4102, 0, 0.599], ["O", "8j", 0.1449, 0.2578, 0.7795]], "relaxed_in": "r²SCAN", "starting_structure": "a measured one from the Crystallography Open Database", "slab": {"atoms": 80, "thickness_A": 22.7, "surface_cell": {"a": 7.7, "b": 8.46, "gamma": 109.2}}}, "values": {"surface_energy_J_per_m2": 0.29, "ionisation_energy_eV": 5.58, "electron_affinity_eV": 2.47, "ionisation_energy_hse06_eV": 5.95, "electron_affinity_hse06_eV": 2.17, "gap_at_face_eV": 3.11, "tensile_surface_stress_averaged_over_directions_N_per_m": 0.2, "outer_atoms_move_out_from_slab_middle_A": {"Pb": -0.2}}, "ground_state": {"method": "r²SCAN", "program": "dft", "energy_above_hull_meV_per_atom": 0, "magnetic_order": "none"}, "notes_on_the_results": {"notes": ["Relaxing moves O atoms by up to 1.0 Å, so the values are of a face that has rearranged, and may no longer end as it was cut.", "The values leave out spin–orbit coupling, which takes the crystal's gap from 3.11 to 3.06 eV, and can move both band edges.", "Another cut of this face gives 0.25 J/m²."]}, "run_times": {"this_property": ["The learned potential PET-OMat, first guess at the structure, which DFT may not use (16 atoms): 9 s on 4 vCPUs (AMD EPYC).", "The learned potential PET-OMat, screening and relaxations of candidate slabs, 3 runs (at most 128 atoms): from 2.6 min (1 face) to 15 min (13 faces) on 16 vCPUs (AMD EPYC), summing to 21 min.", "r²SCAN relaxation in a fixed cell, 8 runs (cell with vacuum): from 16 s (32 atoms, 9 k-points, 6 steps) to 69 s (80 atoms, 6 k-points, 8 steps) on 16 vCPUs (AMD EPYC), summing to 4.4 min.", "r²SCAN single point, 10 runs (cell with vacuum): from 13 s (48 atoms, 4 k-points) to 39 s (80 atoms, 9 k-points) on 16 vCPUs (AMD EPYC), summing to 3.6 min.", "r²SCAN single point, 5 runs: from 10 s (16 atoms, 48 k-points) to 30 s (32 atoms, 9 k-points, cell with vacuum) on 4 vCPUs (AMD EPYC), summing to 96 s.", "r²SCAN single point with band energies, 4 runs (cell with vacuum): from 36 s (48 atoms, 12 k-points, bands at 22 k-points) to 85 s (80 atoms, 9 k-points, bands at 20 k-points) on 16 vCPUs (AMD EPYC), summing to 4.1 min.", "r²SCAN single point with band energies, 2 runs (16 atoms, bands at 1 k-point): 8 s (36 k-points) and 9 s (30 k-points) on 4 vCPUs (AMD EPYC).", "HSE06 single point with band energies (16 atoms, 30 k-points, bands at 1 k-point): 17 s on 16 vCPUs (Intel Xeon).", "HSE06 single point, 4 runs (cell with vacuum): from 46 s (32 atoms, 6 k-points) to 73 s (48 atoms, 4 k-points) on 16 vCPUs (AMD EPYC), summing to 4.2 min.", "Together these used 10 vCPU-hours.", "These runs were for 4 cuts of its faces together."]}}